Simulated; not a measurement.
{"material": "amorphous In₃₈Ga₃₃Zn₂₉ oxide", "nominal_atomic_percent": {"Ga": 14.01, "In": 16.14, "O": 57.54, "Zn": 12.31}, "how_its_cells_were_made": "The learned potential PET-MAD-S 1.6 cooled 6 melts of about 99 atoms (starting temperature 3100 to 3400 K) at 68 to 75 K/ps, with its pressure corrected to DFT's, to 45% of their starting temperature, and then to 300 K in a few ps. VASP, in r²SCAN+rVV10 without spin, then relaxed each glass's atoms and volume at 0 K. Springs kept the hot anions from pairing. So fast a quench leaves more disorder than a real glass has, and the composition may really crystallise or unmix.", "cell": "Number 4 of 6. One cell's values scatter about the glass's.", "atoms_in_the_cell": {"Ga": 14, "In": 16, "O": 57, "Zn": 12}, "structure": {"method": "A learned potential's quench, last relaxed in r²SCAN+rVV10 by our DFT code.", "cubic_cell_side_angstrom": 10.7, "positions_angstrom": {"Ga": [[9.44, 7.68, 8.28], [7.76, 4.59, 3.9], [4.94, 8.85, 7.46], [5.71, 6.43, 8.91], [4.27, 9.49, 10.29], [3.15, 5.45, 3.38], [4.69, 1.55, 0.21], [9.47, 8.52, 0.68], [3.33, 4.13, 8.69], [4.43, 8.35, 2.97], [1.71, 9.75, 0.94], [7.03, 2.29, 1.76], [10.09, 10.56, 9.1], [7.96, 2.42, 9.39]], "In": [[10.29, 1.53, 1.41], [2.86, 6.8, 0.38], [1.79, 8.55, 3.99], [10.09, 9.38, 5.9], [3.3, 3.15, 5.32], [0.04, 2.34, 7.01], [8.39, 4.7, 6.83], [7.43, 0.46, 6.64], [0.13, 4.31, 9.58], [4.8, 0.88, 3.9], [5.4, 4.65, 0.93], [3.98, 5.97, 6.01], [10.6, 5.57, 1.6], [0.84, 5.82, 6.58], [7.0, 7.93, 5.41], [7.51, 10.1, 3.01]], "O": [[4.08, 3.11, 0.97], [8.72, 8.97, 4.28], [8.6, 8.09, 6.74], [1.62, 4.71, 2.56], [6.87, 0.72, 4.51], [9.5, 5.12, 3.35], [4.53, 4.66, 4.37], [3.03, 2.06, 3.46], [1.57, 3.97, 8.17], [3.36, 9.71, 7.6], [8.85, 7.52, 9.98], [4.18, 5.5, 9.65], [8.99, 1.17, 10.35], [6.27, 8.24, 3.31], [1.7, 1.91, 5.9], [1.09, 5.9, 10.61], [5.45, 7.09, 6.91], [2.06, 8.21, 1.96], [6.48, 6.25, 0.15], [4.26, 4.1, 7.1], [0.32, 7.43, 5.11], [4.72, 8.56, 1.14], [10.69, 9.73, 0.01], [4.07, 5.98, 1.84], [0.7, 0.98, 8.49], [7.73, 6.02, 5.08], [8.38, 10.2, 8.46], [3.07, 0.28, 0.26], [6.88, 1.97, 7.94], [9.33, 4.44, 0.32], [10.01, 5.93, 8.03], [9.43, 0.81, 6.03], [1.04, 2.66, 0.35], [9.27, 3.27, 8.38], [6.81, 3.99, 2.45], [3.8, 2.33, 9.16], [0.11, 8.97, 8.0], [9.9, 7.48, 2.07], [1.24, 10.11, 5.2], [7.16, 5.38, 8.42], [5.5, 0.16, 9.95], [7.8, 9.34, 1.04], [2.51, 6.8, 7.31], [6.66, 2.83, 10.69], [4.39, 1.4, 5.95], [8.43, 1.31, 2.4], [6.11, 9.61, 6.33], [0.88, 0.09, 2.25], [10.32, 4.16, 6.0], [5.68, 1.02, 1.93], [2.08, 4.94, 5.1], [3.7, 9.82, 3.78], [2.59, 8.6, 10.07], [3.45, 7.19, 4.17], [10.6, 2.34, 3.47], [5.36, 8.28, 9.19], [7.83, 3.32, 5.23]], "Zn": [[6.51, 7.84, 1.17], [2.36, 2.98, 1.83], [0.37, 4.08, 4.16], [9.44, 7.07, 3.97], [8.18, 5.64, 10.1], [7.35, 10.38, 10.06], [2.06, 1.54, 9.72], [5.04, 2.21, 7.61], [8.87, 1.89, 4.38], [1.34, 1.04, 3.96], [2.68, 0.3, 6.4], [1.98, 8.44, 8.2]]}}, "density": {"method": "The volume that VASP's r²SCAN+rVV10 gave after the learned potential's quench.", "known_error": "It was 4% from the measured density (root mean square) in 45 oxide glasses and dense films.", "g_per_cm3": 6.11}, "thermal_conductivity": {"method": "Calculated by the harmonic theory of Allen and Feldman, in r²SCAN+rVV10 without spin, by our plane-wave PAW DFT code. That relaxed the cell's atoms again at its volume, to 0.003 eV/Å, and found its force constants by perturbation theory, at 500 eV and Γ. They were interpolated to 4×4×4 wavevectors, with the long-ranged forces of the Born charges. A mode's diffusivity sums its couplings to the others by the heat flux, and we gave that sum's delta function a Gaussian's standard deviation of 1 meV, which is four spacings of the lower half of the modes. The modes have Bose–Einstein statistics, and the structure is frozen at every temperature. Anharmonicity, the long free paths of sound waves, any electrons' heat and a film's interfaces are left out.", "known_error": "It usually reads low, and it failed its check on films. For about 55 bulk oxide glasses at room temperature, it gave a median 0.8 of the measured value, and 0.65 to 1.1 for eight in ten. About a quarter of those were measured as diffusivities, which we multiplied by our own heat capacities. For 19 oxide and nitride films the median was 0.8 too, but that range was 0.5 to 1.6, and it predicted the changes between one laboratory's films no better than assuming none. In–Zn and In–Ga–Zn oxides read 0.45 to 0.75, and no oxide of Hf or Zr could be checked. Other temperatures are nearly unchecked, and the cold values can be much lower still, as Si₃N₄'s was at 100 K.", "at_300_k_w_per_m_k": 0.816, "along_x_y_and_z_at_300_k_w_per_m_k": [0.805, 0.768, 0.876], "by_temperature_w_per_m_k": {"100 K": 0.473, "150 K": 0.616, "200 K": 0.71, "250 K": 0.773, "300 K": 0.816, "400 K": 0.868, "500 K": 0.896, "600 K": 0.913}}, "dielectric_response": {"method": "Perturbation theory in r²SCAN+rVV10 by our DFT code, on a shifted 2×2×2 mesh, with the ions' part from the harmonic modes at Γ. One soft mode can dominate that part in a cell.", "known_error": "These weren't themselves checked against measurements. In 356 oxide cells both constants were a median 2% above those of a method in VASP, whose static constant erred by about 25% against measured oxides. That one was 1.6 to 1.8 times too high for five of nine films with much La or Zr, and only 0.4 to 0.6 of the four highest measured constants, those of Nb₂O₅, SrTa₂O₆, LaLuO₃ and a bismuth borate.", "electronic_dielectric_constant": 4.15, "static_dielectric_constant": 15.5, "mean_born_charges_e": {"Ga": 2.94, "In": 3.22, "O": -2.08, "Zn": 2.15}}, "run_times": ["r²SCAN+rVV10 relaxation, perturbation theory with a field and Allen–Feldman sums in our DFT code (99 atoms): 606 s on 16 vCPUs (AMD EPYC)."]}